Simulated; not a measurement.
{"formula": "Rb3NaMn2Cl8", "space_group": "P-3m1", "property": "effective masses", "method": {"name": "r²SCAN+U+rVV10 without spin–orbit coupling or phonons, as the bare bands' conductivity masses, averaged over each edge's carriers at 300 K", "program": "The DFT code and BoltzTraP2 26.3.1"}, "notes": ["A carrier's mass is the harmonic mean over directions.", "The distance to the next band is the least at one k-point, among the states within 0.1 eV of the edge.", "The masses are averaged over magnetic domains.", "The moments are held in their order, which a real crystal may have lost at 300 K. Another order, even of nearly the same energy, can halve or double a heavy mass.", "Values are capped at 50 mₑ. A heavier mass is only rough, and the interpolation's noise can make it far too light.", "These masses can depend strongly on the U, and with the same U two codes differed by a quarter in one of our tests. Real carriers in such a crystal may hop as small polarons, which are left out.", "The remaining notes are on the crystal's structure and ground state.", "In our tests on five chlorides and bromides, the gap in r²SCAN with a U was up to 1.5 eV too narrow.", "r²SCAN+U+rVV10 can choose the wrong magnetic order, or give one to a crystal that really has none."], "caution": "Some of these results are doubtful; see the notes after them.", "structure": {"cell": {"a": 7.204, "c": 9.227}, "sites": [["Rb", "1a", 0, 0, 0], ["Rb", "2d", "1/3", "2/3", 0.3893], ["Na", "1b", 0, 0, 0.5], ["Mn", "2d", "1/3", "2/3", 0.8045], ["Cl", "2d", "1/3", "2/3", 0.0537], ["Cl", "6i", 0.1646, 0.8354, 0.6874]], "relaxed_in": "r²SCAN+U+rVV10 (U = 1.7 eV on Mn)", "starting_structure": "a calculated one from the Alexandria database"}, "values": {"electron_mass_mₑ": 0.59, "electron_masses_by_direction_mₑ": {"in the ab plane": 0.6, "along c": 0.57}, "electron_density_of_states_mass_mₑ": 0.56, "effective_density_of_conduction_states_at_300_K_per_cm3": 1.1e+19, "distance_to_the_next_conduction_band_of_its_spin_eV": 0.33, "hole_mass_mₑ": 4.1, "hole_masses_by_direction_mₑ": {"in the ab plane": 2.7, "along c": "over 50"}, "hole_density_of_states_mass_mₑ": 7.4, "effective_density_of_valence_states_at_300_K_per_cm3": 5.1e+20, "distance_to_the_next_valence_band_of_its_spin_eV": 0.01}, "ground_state": {"method": "r²SCAN+U+rVV10", "program": "dft", "energy_above_hull_meV_per_atom": 64, "magnetic_order": "antiferromagnetic"}, "notes_on_the_results": {"notes": ["Holes: 2.71 mₑ in the ab plane and 580 along c, with a harmonic mean of 4.06. Their density-of-states mass, with all bands and valleys, is 7.45 mₑ. At the edge's own wavevector, the next band of its spin lies 0.04 eV lower. Among the states within 0.1 eV of the edge, that vertical distance falls to about 0.01 eV.", "The magnetic cell is twice as large as the crystal's primitive cell. That folds the bands, so the next band can be the same one, brought from another wavevector."], "on_the_method": {"known_error": "We have no test on magnets or on bands as narrow as its holes', whose masses depend strongly on the functional and the U, and whose real carriers often hop as small polarons."}}, "run_times": {"this_property": ["r²SCAN+U+rVV10 single point with band energies, 5 runs (28 atoms, 72 k-points, spin-polarised): from 53 s (bands at 26 k-points) to 4.9 min (bands at 320 k-points) on 16 vCPUs (Intel Xeon), summing to 14 min.", "BoltzTraP2, band interpolation and Boltzmann transport (28 atoms, 18 bands, 254 irreducible k-points): 4 s on 4 vCPUs (AMD EPYC).", "Together these used 3.7 vCPU-hours."]}}